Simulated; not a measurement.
{"material": "amorphous Sb₂₉Ge₁₄Te₅₇", "family": "selector and phase-change alloys", "design": {"base": "Te", "second": "Ge", "second_percent": 14, "third": "Sb", "third_percent": 29, "fourth": null, "fourth_percent": 0}, "nominal_atomic_percent": {"Ge": 14.0, "Sb": 29.0, "Te": 57.0}, "method": "One cell of this glass, which learned potentials quenched from the melt and DFT then relaxed. One cell's values scatter about the glass's. The melts were cooled under a load, which was chosen to bring six trial glasses near their measured densities. So fast a quench leaves more disorder than a real glass has, and the composition may really crystallise or unmix. VASP then calculated the cells in r²SCAN+rVV10 at one k-point, without spin. A cell counts as relaxed if no force is over 0.15 eV/Å. A learned potential proposes how the ions follow a strain or a field, and directions in which it slides are pinned. That can leave one cell's modulus a fifth too high. The moduli are Voigt's averages, an upper bound. Neighbours are counted within 0.4 Å of the sum of their covalent radii but not across four-membered rings, and their means are over the atoms. The mean bond length averages each kind of bond's median. The formation energy is from the elements' crystals and molecules, whose runs had their own cutoff and k-meshes, with no correction. The electrons' responses are plain r²SCAN's. The spectrum is of independent electrons on a finer mesh, with the empty bands raised by HSE06's shift. Tauc's line is fitted where α is 100,000 to 400,000 per cm. The index is at 1550 nm, from that spectrum alone. The index leaves out the defects' absorption, below the Tauc gap or under 0.25 eV in r²SCAN. A nearly gapless cell's index can be a fifth from the others'.", "check_against_measurements": {"summary": "Against measurements on chalcogenide films and glasses, this method's mean error, and its root-mean-square error in a change, were: density 3% low and 4% (32 cases, and 1 with no value); Young's modulus 14% low and 20% (32 cases); index 7% high and 11% (18 cases); dielectric constant κ 4% high and 24% (8 cases, and 2 with no value); Tauc gap 22% low and 29% (27 cases). Over amorphous materials of all sorts, they were 1% high and 2% for 50 bond lengths, and 1% high and 13% for 53 coordination numbers. Between like materials the Tauc gap did no better than predicting no change. There were too few cases to judge dielectric constant κ. No formation energy or thermal conductivity was compared.", "properties": {"density": {"bar": "met", "least_change_taken_as_resolved": "10%"}, "Young's modulus": {"bar": "missed, with an error in a change of 20%, against a bar of 13% and 44% for predicting no change", "least_change_taken_as_resolved": "22%"}, "refractive index": {"bar": "missed, with an error in a change of 11%, against a bar of 3.5% and 22% for predicting no change", "least_change_taken_as_resolved": "13%"}, "mean bond length": {"bar": "missed, with an error in a change of 2.7% among films, against a bar of 2% and 22% for predicting no change", "least_change_taken_as_resolved": "4%"}, "mean coordination number": {"bar": "missed, with an error in a change of 13% (15% among films), against a bar of 10% and 69% for predicting no change", "least_change_taken_as_resolved": "17%"}}, "failed": {"Tauc gap, between like materials": "an error in a change of 29%, against a bar of 9% and 24% for predicting no change"}}, "atoms_in_the_cell": {"Ge": 14, "Sb": 28, "Te": 56}, "density_g_per_cm3": 5.738, "youngs_modulus_gpa": 22.356, "mean_coordination": 2.673, "mean_bond_length_angstrom": 2.838, "formation_energy_ev_per_atom": 0.025, "refractive_index": 5.022, "tauc_gap_ev": 0.642, "bulk_modulus_gpa": 19.033, "shear_modulus_gpa": 8.571, "hse06_gap_between_levels_at_gamma_ev": 0.787, "failures": ["It gave no response to a field. The electrons didn't reach self-consistency."], "structure_from_the_learned_potential": {"cubic_cell_side_angstrom": 14.87, "positions_angstrom": {"Ge": [[4.135, 0.967, 7.451], [8.689, 2.674, 1.528], [14.604, 10.155, 1.317], [8.776, 9.816, 7.43], [1.024, 3.4, 2.604], [13.224, 12.704, 11.919], [5.086, 9.965, 7.232], [4.783, 5.243, 6.977], [2.407, 11.738, 3.478], [14.739, 6.444, 14.752], [6.406, 7.295, 9.839], [10.195, 10.19, 0.378], [12.144, 2.451, 2.144], [11.089, 4.574, 13.896]], "Sb": [[9.207, 13.744, 1.852], [5.243, 13.144, 10.029], [10.484, 10.964, 4.464], [2.099, 13.201, 13.747], [1.161, 8.04, 9.814], [11.621, 1.174, 10.458], [2.075, 7.361, 13.459], [11.5, 7.435, 12.494], [1.4, 2.849, 6.519], [4.04, 5.59, 4.405], [8.048, 3.346, 5.25], [10.03, 6.264, 5.856], [13.308, 5.231, 4.644], [8.163, 6.44, 0.663], [14.431, 13.885, 3.786], [4.981, 5.114, 12.444], [1.312, 11.843, 11.207], [9.27, 0.548, 12.141], [1.046, 1.676, 10.753], [8.49, 3.074, 10.693], [4.59, 2.154, 0.581], [9.143, 11.222, 11.832], [6.901, 10.07, 2.679], [3.9, 11.165, 14.677], [0.765, 9.15, 5.775], [7.583, 14.526, 7.154], [14.434, 13.757, 7.789], [12.305, 8.973, 8.076]], "Te": [[11.044, 4.195, 11.157], [11.705, 4.202, 6.76], [0.694, 6.028, 2.377], [5.295, 7.872, 12.243], [12.434, 13.963, 5.797], [8.419, 13.324, 10.077], [9.531, 8.797, 2.763], [6.971, 0.646, 0.982], [14.165, 2.281, 4.266], [0.749, 2.021, 0.417], [5.737, 7.821, 1.244], [3.369, 2.916, 3.766], [13.958, 0.494, 12.485], [8.902, 8.143, 13.323], [10.641, 1.973, 14.504], [1.911, 13.811, 5.333], [4.719, 12.483, 2.211], [6.99, 8.753, 5.702], [8.185, 12.643, 4.27], [12.783, 8.242, 0.15], [14.535, 12.538, 0.148], [6.738, 4.986, 3.375], [5.246, 12.834, 6.851], [6.167, 1.232, 5.178], [2.251, 9.288, 1.213], [11.213, 4.949, 2.548], [3.473, 5.185, 14.807], [7.38, 4.286, 13.857], [9.829, 7.483, 8.431], [3.404, 9.682, 4.927], [7.79, 11.482, 0.261], [14.188, 2.152, 8.529], [10.913, 12.941, 13.389], [14.159, 10.871, 3.999], [11.634, 12.135, 2.152], [0.256, 10.839, 8.028], [10.133, 1.234, 3.512], [11.64, 9.961, 11.002], [5.391, 13.868, 12.889], [1.148, 5.628, 6.188], [3.489, 3.485, 8.502], [1.735, 5.628, 11.188], [9.691, 1.938, 8.362], [2.456, 14.395, 9.484], [13.775, 4.296, 13.665], [6.171, 1.049, 9.223], [12.315, 7.971, 5.16], [12.06, 13.262, 9.423], [7.261, 4.765, 7.588], [2.679, 0.209, 1.508], [7.094, 9.905, 9.552], [3.763, 10.611, 10.668], [13.579, 6.764, 9.178], [0.13, 9.376, 12.123], [4.326, 1.523, 12.66], [4.121, 7.396, 8.29]]}}, "structure_relaxed_by_dft": {"cubic_cell_side_angstrom": 14.961, "positions_angstrom": {"Ge": [[4.182, 0.851, 7.634], [8.794, 2.72, 1.472], [14.892, 10.187, 1.235], [8.64, 10.049, 7.338], [1.008, 3.372, 2.728], [13.248, 12.83, 11.949], [5.071, 9.872, 7.285], [4.759, 5.187, 7.106], [2.546, 11.536, 3.032], [14.922, 6.49, 14.947], [6.464, 7.232, 9.896], [10.363, 10.194, 0.33], [12.302, 2.569, 2.131], [11.199, 4.766, 14.02]], "Sb": [[9.414, 13.827, 1.805], [5.706, 12.812, 9.978], [10.523, 11.054, 4.488], [1.985, 13.355, 13.647], [1.051, 8.152, 9.901], [11.694, 1.154, 10.529], [2.136, 7.44, 13.527], [11.553, 7.505, 12.448], [1.333, 2.895, 6.728], [3.582, 5.686, 4.707], [8.104, 3.414, 5.18], [9.996, 6.498, 5.638], [13.265, 5.328, 4.594], [7.92, 6.241, 1.113], [14.384, 14.08, 3.832], [4.967, 4.994, 12.516], [1.179, 11.89, 11.239], [9.355, 0.723, 12.227], [0.93, 1.739, 10.861], [8.5, 3.207, 10.807], [4.753, 2.122, 0.556], [9.105, 11.074, 11.856], [6.946, 10.182, 2.695], [4.16, 11.54, 14.218], [0.849, 9.301, 5.716], [7.744, 14.684, 7.254], [14.733, 13.867, 7.701], [12.325, 9.069, 7.95]], "Te": [[10.95, 4.693, 11.237], [11.568, 4.419, 6.716], [0.832, 6.019, 2.49], [5.468, 7.735, 12.348], [12.47, 13.92, 5.869], [8.671, 13.245, 10.056], [9.541, 8.871, 2.768], [7.121, 0.642, 1.012], [14.092, 2.39, 4.37], [0.848, 1.895, 0.598], [5.721, 8.001, 1.217], [3.318, 2.954, 3.91], [13.991, 0.509, 12.614], [9.114, 8.197, 13.588], [10.706, 2.084, 14.469], [1.707, 14.064, 5.474], [4.837, 12.49, 1.956], [6.932, 8.736, 5.689], [8.291, 12.808, 4.235], [13.08, 8.358, 0.608], [14.744, 12.613, 0.253], [6.536, 4.882, 3.332], [5.558, 12.728, 6.967], [6.209, 1.311, 5.357], [2.369, 9.393, 1.206], [11.3, 5.112, 2.488], [3.395, 5.139, 14.833], [7.313, 4.266, 14.035], [9.808, 7.709, 8.234], [3.478, 9.728, 4.868], [7.988, 11.576, 0.295], [14.171, 2.352, 8.655], [10.908, 12.803, 13.461], [14.378, 10.97, 3.82], [11.785, 12.203, 2.219], [0.312, 10.954, 8.007], [10.273, 1.315, 3.442], [11.567, 9.947, 10.857], [5.834, 13.713, 13.099], [1.168, 5.721, 6.407], [3.497, 3.351, 8.656], [1.659, 5.747, 11.307], [9.768, 1.999, 8.512], [2.332, 14.563, 9.639], [13.878, 4.343, 13.901], [6.197, 0.794, 9.449], [12.331, 8.125, 5.06], [12.088, 13.448, 9.56], [7.304, 4.844, 7.54], [2.869, 0.204, 1.613], [7.029, 9.895, 9.572], [3.617, 10.525, 10.886], [13.579, 6.86, 9.139], [0.013, 9.429, 12.235], [4.443, 1.145, 12.807], [4.127, 7.334, 8.481]]}}, "run_times": ["melt and quench on a learned NEP in LAMMPS, and an anneal on PET-MAD-S 1.6, 6 runs (98 to 102 atoms): 1,536 to 1,725 s each on 4 vCPUs (AMD EPYC).", "r²SCAN+rVV10 relaxation in VASP, 6 runs (98 to 102 atoms): 1,026 to 2,448 s each on 16 vCPUs (AMD EPYC).", "a step, with no result, 4 runs: 119 to 12,245 s each on 16 vCPUs (AMD EPYC, Intel Xeon).", "r²SCAN+rVV10 elastic constants in VASP, 6 runs (98 to 102 atoms): 863 to 2,704 s each on 16 vCPUs (AMD EPYC, Intel Xeon).", "HSE06 levels in VASP, 4 runs (98 to 102 atoms): 178 to 293 s each on 16 vCPUs (AMD EPYC).", "r²SCAN optical spectrum in VASP, 4 runs (98 to 102 atoms): 657 to 872 s each on 16 vCPUs (AMD EPYC)."]}